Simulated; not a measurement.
{"formula": "Ag3BSe4", "space_group": "Pmn2_1", "property": "orbital make-up of the electronic states", "method": {"name": "r²SCAN, with Löwdin's projections of the states", "program": "our DFT code", "known_error": "In our tests on 61 crystals, our DFT code and VASP agreed within 0.05 eV on a centre and 1 point on a share nine times in ten, but another choice of orbitals often changes a share by 10 to 60% of itself, and typically moves a centre by 0.1 eV, or by 0.3 for an early metal's d and 0.7 for a metal's p."}, "notes": ["Our DFT code projects the states on free atoms' orbitals, made orthogonal by Löwdin's method, and our own script averages over energy, so counts and shares are approximate.", "A shell's centre is the mean energy of the middle 80% of its filled states, over all its element's atoms, and its marks are the means around their 10% and 90% points. Its count includes its share of the bonds, so a formally empty shell has one too.", "Energies are from the Fermi level, and states are counted down to −12 eV, or −17 for B 2p and Se 4p. A shell may have gaps between its marks, so its centre is a mean and needn't be a level. Weight in a distant band can pull a mark far out, and the centre too.", "Densities of states are of both spins, and are converged to about 5%, except beside narrow peaks and in dips. Those at the Fermi level are averaged over about 0.1 eV, so beside a steep edge they take in its tail.", "The rest of the states lies in shells that aren't named, such as most elements' outer s, or in no orbital, as between the atoms. Most metals' empty p shells aren't projected on, so their neighbours' counts and shares take in part of that weight.", "These states are calculated without spin–orbit coupling, which would split Se 4p."], "caution": "The crystal's structure or ground state is in some doubt; see the notes after the results.", "structure": {"cell": {"a": 7.643, "b": 6.665, "c": 6.967}, "sites": [["Ag", "2a", 0, 0.1007, 0], ["Ag", "4b", 0.2326, 0.6883, 0.0083], ["B", "2a", 0, 0.8197, 0.4682], ["Se", "2a", 0, 0.1097, 0.3718], ["Se", "2a", 0, 0.8034, 0.7618], ["Se", "4b", 0.2261, 0.6826, 0.3768]], "relaxed_in": "r²SCAN", "starting_structure": "a calculated one from the Alexandria database"}, "values": {"filled_shells": {"Ag 4d": {"electrons_per_atom": 9.7, "centre_eV": -3.84, "lower_mark_eV": -4.9, "upper_mark_eV": -2.2}, "B 2p": {"electrons_per_atom": 2.3, "centre_eV": null, "lower_mark_eV": null, "upper_mark_eV": -2.2}, "Se 4p": {"electrons_per_atom": 4.5, "centre_eV": -2.92, "lower_mark_eV": -5.9, "upper_mark_eV": -0.4}}, "states_at_the_fermi_level_per_eV_per_atom": 0.72, "mean_states_per_eV_per_atom_in_ranges_from_the_fermi_level": {"−1.5 to 0 eV": 0.68, "−0.3 to 0 eV": 0.71, "0 to 0.3 eV": 0.61, "0 to 1.5 eV": 0.17}, "shares_at_the_fermi_level_percent": {"Se 4p": 76, "Ag 4d": 19, "B 2p": 1, "the rest": 4}, "states_at_the_fermi_level_per_eV_per_atom_of_its_element": {"Ag 4d": 0.37, "B 2p": 0.048, "Se 4p": 1.1}}, "ground_state": {"method": "r²SCAN", "program": "our DFT code", "energy_above_hull_meV_per_atom": 86, "magnetic_order": "none"}, "notes_on_the_results": {"notes": ["Part of B 2p lies far down, among the s bands, which pull its lower mark down to −13.2 eV, and can pull its centre too, which comes out at −6.42 eV, so neither is given as a value.", "Within 1.5 eV of the Fermi level the density of states, per eV and atom and averaged over about 0.1 eV, is highest (0.83) at −0.95 eV. It stays above half of that from −1.83 to +0.33 eV, which reaches beyond those 1.5 eV. Within 1.5 eV of the Fermi level it is lowest (0.000) at +1.40 eV.", "The remaining notes are on the crystal's structure and ground state.", "Started from a learned potential's guess instead, DFT relaxes the crystal into another form, with space group Pmn2_1 and 21.83 Å³ per atom, which is 4 meV per atom lower."]}, "run_times": {"this_property": ["Our DFT code, r²SCAN single point with density of states (16 atoms, 150 k-points, 900-point k-mesh for the density of states): 94 s on 16 vCPUs (AMD EPYC)."]}}